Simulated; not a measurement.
{"formula": "MnTe", "space_group": "Fm-3m", "property": "surface energy and band edges", "of": {"face": "(1 0 0)", "termination": "MnTe, with MnTe at 2.90 Å beneath it as cut"}, "method": {"name": "r²SCAN+rVV10 on a slab, with HSE06 for the band edges that are marked so", "program": "dft", "known_error": "Magnets with a gap are untested, and on ten faces of other crystals ionisation energies were on average 0.8 eV too low in r²SCAN and 0.4 eV off in HSE06, and up to 1.7 and 1.1 too low."}, "notes": ["Those differ slightly, which adds to the error of any difference between the runs, and can by itself fail a check.", "The slab was started in the crystal's magnetic order, and no other was tried at the face.", "The band edges are the crystal's own, and leave out the face's states in the gap.", "The moments are sizes, for each element's outermost atoms, however deep those lie. Each is within a sphere whose radius is about 0.4 of its atom's shortest bond, so a change in that bond at the face changes the value by that alone.", "The cut breaks 11.9 Mn–Te (2.90 Å) bonds per nm², for the two new faces together.", "The slab's atoms weren't shaken in DFT, so any distortion that orders the orbitals at the face may have been missed. In our tests with a U on six faces whose ions have a choice of orbitals, shaking lowered two surface energies, by 12 and 23%.", "The slab is bare and stoichiometric. A learned potential (PET-OMat) chose its cut and starting positions, from which r²SCAN+rVV10 relaxed it, with its middle held. A reconstruction may have been missed.", "The remaining notes are on the crystal's structure and ground state.", "A real form can lie above another if it is made at high pressure or temperature. DFT can also misrank two forms, as r²SCAN puts rutile above anatase, and hcp Co above bcc.", "Without a U, the gap in r²SCAN+rVV10 of a compound with moments on an open d shell can be several times too narrow.", "With spin–orbit coupling a gap in r²SCAN+rVV10 is usually too narrow, so it needn't be nearer the real one than the gap without.", "r²SCAN+rVV10 can choose the wrong magnetic order, or give one to a crystal that really has none."], "values": {"surface_energy_J_per_m2": 0.45, "ionisation_energy_eV": 4.32, "electron_affinity_eV": 3.77, "ionisation_energy_hse06_eV": 4.55, "electron_affinity_hse06_eV": 3.61, "gap_at_face_eV": 0.3, "empty_surface_states_below_conduction_bottom_eV": 0.26, "tensile_surface_stress_averaged_over_directions_N_per_m": 1.4, "outer_atoms_move_out_from_slab_middle_A": {"Te": 0.15, "Mn": -0.2}, "moment_within_spheres_of_topmost_atoms_μB": {"Mn": 4.36}, "their_moment_within_spheres_in_the_crystal_μB": {"Mn": 4.38}}, "measured": ["Measured on MnTe (P63mc): ionisation energy 5 eV (film, UPS work function plus XPS valence-band maximum)."], "structure": {"cell": {"a": 5.793}, "sites": [["Mn", "4a", 0, 0, 0], ["Te", "4b", 0.5, 0.5, 0.5]], "relaxed_in": "r²SCAN+rVV10", "starting_structure": "a calculated one from the Materials Project", "slab": {"atoms": 28, "thickness_A": 20.3, "surface_cell": {"a": 4.09, "b": 8.2, "gamma": 90.0}}}, "ground_state": {"method": "r²SCAN+rVV10", "program": "dft", "energy_above_hull_meV_per_atom": 57, "magnetic_order": "antiferromagnetic"}, "notes_on_the_results": {"notes": ["The values leave out spin–orbit coupling, which takes the crystal's gap from 0.56 to 0.40 eV, and can move both band edges.", "The remaining notes are on the crystal's structure and ground state.", "The crystal lies 57 meV per atom above another structure of this formula, one from our own calculations in space group P4/nmm.", "Another structure of this formula, a measured one (COD 1537607) in space group P6_3/mmc, lies 45 meV per atom below the crystal."]}, "run_times": {"this_property": ["The learned potential PET-OMat, first guess at the structure, which DFT may not use (4 atoms): 9 s on 4 vCPUs (AMD EPYC).", "The learned potential PET-OMat, screening and relaxations of candidate slabs, 3 runs (at most 96 atoms): from 21 s (1 face) to 62 s (7 faces) on 16 vCPUs, summing to 1.8 min.", "r²SCAN+rVV10 relaxation in a fixed cell, 7 runs (spin-polarised, cell with vacuum): from 26 s (16 atoms, 24 k-points, 7 steps) to 2.4 min (32 atoms, 12 k-points, 7 steps) on 16 vCPUs, summing to 8.5 min.", "r²SCAN+rVV10 single point, 12 runs (spin-polarised): from 11 s (8 atoms, 168 k-points) to 4.3 min (48 atoms, 56 k-points, cell with vacuum) on 16 vCPUs (Intel Xeon), summing to 16 min.", "r²SCAN+rVV10 single point, 4 runs (spin-polarised): from 12 s (4 atoms, 336 k-points) to 47 s (16 atoms, 12 k-points, cell with vacuum) on 4 vCPUs (Intel Xeon), summing to 1.9 min.", "r²SCAN+rVV10 single point with band energies, 2 runs (28 k-points, bands at 26 k-points, spin-polarised, cell with vacuum): 70 s (24 atoms) and 76 s (28 atoms) on 16 vCPUs (Intel Xeon).", "r²SCAN+rVV10 single point with band energies, 2 runs (4 atoms, bands at 1 k-point, spin-polarised): 6 s (64 k-points) and 7 s (196 k-points) on 4 vCPUs (Intel Xeon).", "HSE06 single point with band energies (4 atoms, 64 k-points, bands at 6 k-points, spin-polarised): 17 s on 16 vCPUs (AMD EPYC).", "PBEsol+U single point, 2 runs (4 atoms, 36 k-points, spin-polarised): 4 to 5 s each on 4 vCPUs (AMD EPYC).", "PBEsol+U search for the lowest filling of the orbitals (4 atoms, 36 k-points, spin-polarised, light settings): 3 s on 4 vCPUs (AMD EPYC).", "HSE06 single point with band energies (4 atoms, 64 k-points, bands at 6 k-points, spin-polarised): 55 s on 16 vCPUs (AMD EPYC).", "HSE06 single point, 3 runs (spin-polarised, cell with vacuum): from 2.1 min (16 atoms, 12 k-points) to 9.8 min (32 atoms, 10 k-points) on 16 vCPUs (Intel Xeon), summing to 14 min.", "Together these used 12 vCPU-hours.", "These runs were for 4 cuts of its faces together."]}}